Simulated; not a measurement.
{"formula": "B6O", "space_group": "R-3m", "property": "relaxed structure and ground state", "method": {"name": "revPBE", "program": "dft", "in_general": "The crystal is relaxed with density functional theory in a plane-wave PAW code, using revPBE, a GGA functional, with spin. DFT starts from a learned potential's guess (PET-MAD or PET-OMat) where that lies near the starting structure, and from the starting structure too where the guess goes far. A few collinear magnetic orders are tried wherever a moment survives, and the relaxation keeps the starting symmetry unless such an order lowers it. All this is at 0 K, for perfectly ordered crystals, without zero-point energy, spin–orbit coupling, a Hubbard U or long-range dispersion forces."}, "values": {"volume_Å3_per_atom": 7.49, "density_g_per_cm3": 2.56, "formation_energy_eV_per_atom": -0.661, "band_gap_eV": 1.83, "least_direct_gap_eV": 1.83, "magnetic_order": "none"}, "structure": {"cell": {"a": 5.416, "c": 12.387}, "sites": [["B", "18h", 0.1103, 0.8897, 0.3874], ["B", "18h", 0.1584, 0.8416, 0.1406], ["O", "6c", 0, 0, 0.1222]], "relaxed_in": "revPBE", "starting_structure": "a measured one from the Crystallography Open Database", "before_relaxation": {"space_group": "R-3m", "cell": {"a": 5.374, "c": 12.331}, "sites": [["B", "18h", 0.1123, 0.8877, 0.3877], ["B", "18h", 0.152, 0.848, 0.138], ["O", "6c", 0, 0, 0.125]]}}, "measured": ["Measured at an unlisted temperature: a = 5.374 Å and c = 12.331 Å (AIP Conference Proceedings 231, 201, 1991; COD 1540089). The relaxed volume is 2.0% larger. In the measured cell, the relaxed fractional coordinates put every atom within 0.07 Å of its measured place."], "notes_on_the_results": {"notes": ["Relaxed B₆O: space group R-3m, 14 atoms in the primitive cell, 7.49 Å³ per atom, 2.56 g/cm³", "Neighbours: B1 has 6 B (1 at 1.71, 4 at 1.79 and 1 at 1.82 Å). B2 has 1 O at 1.50 Å and 5 B (2 at 1.76, 2 at 1.79 and 1 at 1.82 Å). O has 3 B at 1.50 Å.", "Formation energy: −0.661 eV per atom, from α-rhombohedral B (space group R-3m) and O₂ molecules.", "Magnetism: no moments survive from a start with parallel spins.", "Band gap (revPBE): 1.83 eV, direct, at the zone-boundary point k = (0, 0, 1.5). Here k is in the reciprocal axes of the conventional cell."]}, "run_times": {"this_calculation": ["revPBE single point, 2 runs (14 atoms): 8 s (7×7×7 k-mesh) and 10 s (108 k-points, spin-polarised) on 4 vCPUs (AMD EPYC).", "revPBE relaxation (14 atoms, 108 k-points, 7 steps): 11 s on 4 vCPUs (AMD EPYC).", "revPBE single point with band energies, 2 runs (14 atoms, 108 k-points): 5 s (bands at 8 k-points) and 8 s (bands at 66 k-points) on 4 vCPUs (AMD EPYC).", "Together these used 2.8 vCPU-minutes."]}}